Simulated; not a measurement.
{"formula": "Ca3Pd2Zn2P4", "space_group": "P-3m1", "property": "relaxed structure and formation energy", "method": {"name": "r²SCAN", "program": "dft", "known_error": "On compounds other than oxides and halides in our tests, it missed measured formation enthalpies by 0.06 eV per atom and volumes by 1.6% on average. Its competing phases and elements may have used any of our builds. Put on one zero, their energies agreed within 0.13 meV per atom in nine of ten, but about one magnetic run in fifty ended in another state."}, "notes": ["A learned potential took the relaxation's first steps, and DFT finished it. No distortion of lower symmetry was looked for, except any that an order of spins or orbitals brings, so the crystal may be unstable against one.", "The hull is built from a list of measured and predicted phases of these elements, in the same method. Most of those were relaxed by a learned potential and then loosely by DFT, which in a few left the potential's cell as it was.", "In our tests the cohesive energies of 22 transition metals missed by 0.4 eV per atom on average, and a compound carries its elements' errors in proportion.", "The states at the Fermi level are averaged over about 0.1 eV.", "A label such as Ca1 counts that element's sites, in the structure's order.", "Our list of phases has no other structure of this formula, so none was compared."], "values": {"formation_energy_eV_per_atom": -0.992, "energy_above_hull_meV_per_atom": 14, "cohesive_energy_eV_per_atom": 3.8, "band_gap_eV": 0.0, "states_at_fermi_level_per_eV_per_atom": 0.27, "unenhanced_sommerfeld_coefficient_mJ_per_K2_per_mol_of_atoms": 0.64, "density_g_per_cm3": 4.54, "volume_Å3_per_atom": 19.53, "magnetic_order": "none", "dimensions_of_bonding": 3, "is_polar": false, "nearest_neighbours_Å": {"Pd–P": 2.34, "Zn–P": 2.44, "Ca–P": 2.95, "Ca–Pd": 3.13}, "neighbours": {"Ca1": "6 Pd at 3.13 Å and 6 P at 3.15 Å [CaP₆ octahedron, angles 80 to 100°]", "Ca2": "6 P (3 at 2.95 and 3 at 3.12 Å) [CaP₆ octahedron, angles 81 to 96°]", "Pd": "3 P at 2.34 Å and 6 Ca (3 at 3.13 and 3 at 3.14 Å) [PdP₃ trigonal plane]", "Zn": "4 P (3 at 2.44 and 1 at 2.51 Å) and 3 Zn at 2.96 Å [ZnP₄ tetrahedron]", "P1": "4 Zn (3 at 2.44 and 1 at 2.51 Å) and 3 Ca at 2.95 Å", "P2": "3 Pd at 2.34 Å and 6 Ca (3 at 3.12 and 3 at 3.15 Å)"}, "shortest_distances_of_other_pairs_Å": {"Ca–Zn": 3.42}, "lowest_mixture_of_other_formulas": [{"formula": "Ca3Pd4P4", "space_group": "Pmmm", "share_of_atoms": 0.429, "formation_energy_eV_per_atom": -1.058, "structure_is_from": "OQMD"}, {"formula": "Ca2ZnP2", "space_group": "Cmc2_1", "share_of_atoms": 0.26, "formation_energy_eV_per_atom": -1.159, "structure_is_by_analogy": true}, {"formula": "CaZn2P2", "space_group": "P-3m1", "share_of_atoms": 0.26, "formation_energy_eV_per_atom": -0.847, "structure_is_from": "the Materials Project"}, {"formula": "PdZn", "space_group": "P4/mmm", "share_of_atoms": 0.052, "formation_energy_eV_per_atom": -0.596, "structure_is_from": "the Materials Project"}], "energy_above_that_mixture_meV_per_atom": 14}, "structure": {"cell": {"a": 4.046, "c": 15.158}, "sites": [["Ca", "1a", 0, 0, 0], ["Ca", "2c", 0, 0, 0.2757], ["Pd", "2d", "1/3", "2/3", 0.1373], ["Zn", "2d", "1/3", "2/3", 0.5598], ["P", "2d", "1/3", "2/3", 0.3943], ["P", "2d", "1/3", "2/3", 0.8602]], "relaxed_in": "r²SCAN", "before_relaxation": {"source": "a calculated one, made by putting other elements into a structure from the Materials Project or the Crystallography Open Database and relaxing it with the learned potential PET-OMat", "space_group": "P-3m1", "cell": {"a": 4.078, "c": 15.264}, "sites": [["Ca", "1a", 0, 0, 0], ["Ca", "2c", 0, 0, 0.2739], ["Pd", "2d", "1/3", "2/3", 0.1381], ["Zn", "2d", "1/3", "2/3", 0.5599], ["P", "2d", "1/3", "2/3", 0.3941], ["P", "2d", "1/3", "2/3", 0.8598]]}}, "notes_on_the_results": {"notes": ["Through its 6 P, Ca1 shares faces with 2 Ca, edges with 6 Ca and 6 Pd, and corners with 12 Ca (Ca–P–Ca 136°) and 6 Pd. Through its 6 P, Ca2 shares a face with 1 Ca, edges with 6 Ca, 3 Pd and 3 Zn, and corners with 6 Ca (Ca–P–Ca 136°), 3 Pd and 6 Zn. Through its 3 P, Pd shares edges with 6 Ca, and corners with 6 Ca and 6 Pd (Pd–P–Pd 120°). Through its 4 P, Zn shares edges with 3 Ca and 3 Zn, and corners with 6 Ca and 6 Zn (Zn–P–Zn 112°).", "The formation energy is relative to fcc Ca, fcc Pd (ferromagnetic in r²SCAN, unlike the real metal; the moments lower that metal by about 10 meV per Pd atom), hcp Zn and black P (measured enthalpies usually start from red P or else from white P, which lies higher).", "No lower state came from starting with parallel spins."]}, "run_times": {"relaxation_and_ground_state": ["The learned potential PET-MAD, first guess at the structure, which DFT may not use (11 atoms): 17 s on 4 vCPUs (AMD EPYC).", "r²SCAN single point, 5 runs (11 atoms): from 11 s (225 k-points, light settings) to 25 s (576 k-points) on 4 vCPUs (AMD EPYC), summing to 81 s.", "r²SCAN relaxation (11 atoms, 225 k-points, 5 steps): 8 s on 16 vCPUs (AMD EPYC).", "r²SCAN single point with band energies (11 atoms, 225 k-points, bands at 155 k-points): 15 s on 16 vCPUs (AMD EPYC).", "Together these used 13 vCPU-minutes."]}}